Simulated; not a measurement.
{"formula": "HfZrAuIn", "space_group": "P4mm", "property": "relaxed structure and formation energy", "method": {"name": "r²SCAN", "program": "our DFT code", "known_error": "On alloys and other crystals with few anions or none in our tests, it missed measured formation enthalpies by 0.05 eV per atom and volumes by 1.5% on average. Its competing phases and elements may have used any of our builds. Put on one zero, their energies agreed within 0.13 meV per atom in nine of ten, but about one magnetic run in fifty ended in another state."}, "notes": ["A learned potential took the relaxation's first steps, and DFT finished it. No distortion of lower symmetry was looked for, except any that an order of spins or orbitals brings, so the crystal may be unstable against one.", "The values with spin–orbit coupling rest on a further run, with no atom moved. All the others leave it out. In our tests on six compounds, our DFT code and VASP differed by 0.01 eV per atom on average in the coupling's effect on the formation energy.", "The hull is built from a list of measured and predicted phases of these elements, in the same method. Most of those were relaxed by a learned potential and then loosely by DFT, which in a few left the potential's cell as it was.", "In our tests the cohesive energies of 22 transition metals missed by 0.4 eV per atom on average, and a compound carries its elements' errors in proportion.", "The states at the Fermi level are averaged over about 0.1 eV.", "Our list of phases has no other structure of this formula, so none was compared."], "values": {"formation_energy_eV_per_atom": -0.429, "energy_above_hull_meV_per_atom": 84, "cohesive_energy_eV_per_atom": 4.9, "band_gap_eV": 0.0, "states_at_fermi_level_per_eV_per_atom": 0.67, "unenhanced_sommerfeld_coefficient_mJ_per_K2_per_mol_of_atoms": 1.58, "density_g_per_cm3": 11.81, "volume_Å3_per_atom": 20.44, "magnetic_order": "none", "formation_energy_with_spin_orbit_eV_per_atom": -0.448, "band_gap_with_spin_orbit_eV": 0.0, "states_at_fermi_level_with_spin_orbit_per_eV_per_atom": 0.71, "dimensions_of_bonding": 3, "is_polar": true, "nearest_neighbours_Å": {"Hf–Au": 2.93, "Zr–Au": 3.0, "In–In": 3.12}, "neighbours": {"Hf": "4 Au at 2.93 Å, 4 Hf at 3.12 Å and 4 In at 3.12 Å [cuboctahedron]", "Zr": "4 Au at 3.00 Å, 4 Zr at 3.12 Å and 4 In at 3.14 Å [cuboctahedron]", "Au": "4 Hf at 2.93 Å, 4 Zr at 3.00 Å and 4 Au at 3.12 Å [cuboctahedron]", "In": "4 In at 3.12 Å, 4 Hf at 3.12 Å and 4 Zr at 3.14 Å [cuboctahedron]"}, "shortest_distances_of_other_pairs_Å": {"Hf–Zr": 3.95}, "lowest_mixture_of_other_formulas": [{"formula": "Hf2Au", "space_group": "I4/mmm", "share_of_atoms": 0.375, "formation_energy_eV_per_atom": -0.461, "structure_is_from": "the Materials Project"}, {"formula": "ZrAuIn", "space_group": "F-43m", "share_of_atoms": 0.375, "formation_energy_eV_per_atom": -0.617, "structure_is_from": "the Materials Project"}, {"formula": "ZrIn", "space_group": "P4/mmm", "share_of_atoms": 0.25, "formation_energy_eV_per_atom": -0.434, "structure_is_from": "the Materials Project"}], "energy_above_that_mixture_meV_per_atom": 84}, "structure": {"cell": {"a": 3.122, "c": 8.387}, "sites": [["Hf", "1a", 0, 0, 0], ["Zr", "1a", 0, 0, 0.4704], ["Au", "1b", 0.5, 0.5, 0.2291], ["In", "1b", 0.5, 0.5, 0.7367]], "relaxed_in": "r²SCAN", "before_relaxation": {"source": "a calculated one from the Alexandria database", "space_group": "P4mm", "cell": {"a": 3.129, "c": 8.454}, "sites": [["Hf", "1a", 0, 0, 0], ["Zr", "1a", 0, 0, 0.4744], ["Au", "1b", 0.5, 0.5, 0.2306], ["In", "1b", 0.5, 0.5, 0.7383]]}}, "notes_on_the_results": {"notes": ["The formation energy is relative to hcp Hf, ω-Zr (lower in r²SCAN than its usual form), fcc Au and tetragonal In.", "No lower state came from starting with parallel or opposed spins. The first, coarse run had moments, which died in the relaxation."]}, "run_times": {"relaxation_and_ground_state": ["The learned potential PET-MAD, first guess at the structure, which DFT may not use (4 atoms): 13 s on 4 vCPUs (AMD EPYC).", "Our DFT code, r²SCAN single point, 11 runs: from 7 s (4 atoms, 384 k-points, light settings) to 35 s (8 atoms, 256 k-points, spin-polarised, light settings) on 4 vCPUs (AMD EPYC), summing to 3.1 min.", "Our DFT code, r²SCAN relaxation, 2 runs (4 atoms, 432 k-points, spin-polarised, 5 steps): 20 to 25 s each on 4 vCPUs (AMD EPYC).", "Our DFT code, r²SCAN relaxation (4 atoms, 2,560 k-points, 6 steps): 31 s on 16 vCPUs (Intel Xeon).", "Our DFT code, r²SCAN single point with band energies (4 atoms, 588 k-points, bands at 247 k-points): 23 s on 4 vCPUs (AMD EPYC).", "Our DFT code, r²SCAN single point with density of states (4 atoms, 2,000 k-points): 29 s on 4 vCPUs (AMD EPYC).", "Our DFT code, r²SCAN+SOC single point with density of states (4 atoms, 2,000 k-points): 25 s on 16 vCPUs (AMD EPYC).", "Together these used 35 vCPU-minutes."]}}